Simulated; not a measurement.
{"material": "amorphous Sb₂₉Ge₉Te₆₂", "nominal_atomic_percent": {"Ge": 9.0, "Sb": 29.0, "Te": 62.0}, "how_its_cells_were_made": "A learned potential (a NEP) cooled 6 melts of about 100 atoms (starting temperature 1200 K) at 2.1 to 6.3 K/ps, under 0.3 GPa, and another, PET-MAD, annealed them. VASP, in r²SCAN+rVV10 without spin, then relaxed each glass's atoms and volume at 0 K. The melts were cooled under a load, which was chosen to bring six trial glasses near their measured densities. So fast a quench leaves more disorder than a real glass has, and the composition may really crystallise or unmix.", "cells": 6, "density": {"method": "The volume that VASP's r²SCAN+rVV10 gave after the learned potential's quench.", "known_error": "It was about 4% under the measured density in 32 chalcogenide glasses and films.", "g_per_cm3": 5.72}, "thermal_conductivity": {"method": "Calculated by the harmonic theory of Allen and Feldman, in r²SCAN+rVV10 without spin, by our plane-wave PAW DFT code. That relaxed each cell's atoms again at its volume, to 0.003 eV/Å, and found its force constants by perturbation theory, at 300 eV and Γ. They were interpolated to 4×4×4 wavevectors, with the long-ranged forces of the Born charges. Those forces are left out in cells 1 and 4, where the filled and empty levels at that k-point, which may be a defect's, lie within 0.5 eV, and the levels there are smeared by 0.05 eV. A mode's diffusivity sums its couplings to the others by the heat flux, and we gave that sum's delta function a Gaussian's standard deviation of 0.25 to 0.28 meV, which is four spacings of the lower half of the modes. The modes have Bose–Einstein statistics, and the structure is frozen at every temperature. Anharmonicity, the long free paths of sound waves, any electrons' heat and a film's interfaces are left out.", "known_error": "It usually reads low, and it failed its check on changes. For about 35 chalcogenide glasses and films at room temperature, it gave a median of about 0.75 of the measured value, and 0.6 to 1.15 for eight in ten. Most bulk selenides read about 0.7, as did Ge₂Sb₂Te₅, the best-measured film, while one laboratory's films and two Te-rich glasses mostly read high. It followed the changes among bulk Ge–Ga–Se glasses, but among like tellurides it did worse than assuming none. Other temperatures are unchecked, and many such glasses soften or crystallise below 600 K.", "numerical_tests": "In tests on about ten chalcogenide cells, another k-point moved the value at 300 K by up to 4%, and the recommended 500 eV by about 1% at most. Leaving out the Born charges' forces lowered it by 2 to 6%. VASP's force constants, with our own sum, gave 7% more in one cell. Twice the atoms moved GeSe₂'s by −1 ± 3%.", "cautions": ["Some of these results are doubtful; see the notes after them."], "at_300_k_w_per_m_k": 0.156, "its_standard_error_over_the_cells": 0.005, "by_cell_at_300_k_w_per_m_k": {"1": 0.17, "2": 0.155, "3": 0.148, "4": 0.156, "5": 0.14, "6": 0.167}, "thermal_diffusivity_at_300_k_mm2_per_s": 0.135, "by_temperature_w_per_m_k": {"100 K": 0.146, "150 K": 0.152, "200 K": 0.154, "250 K": 0.155, "300 K": 0.156, "400 K": 0.156, "500 K": 0.157, "600 K": 0.157}, "notes_on_the_results": {"cautions": ["In cells 1 and 4, some interpolated modes away from Γ are imaginary, and are left out."]}}, "minimum_thermal_conductivity": {"method": "Cahill and Pohl's formula, for comparison, with the speeds of sound from Voigt's averages of VASP's r²SCAN+rVV10 elastic constants. For those a learned potential proposed how the ions follow a strain.", "known_error": "It reads high. For about 35 chalcogenides, the value at 300 K was a median 1.3 times the measured one, and 1.1 to 2.1 for eight in ten. Such cells' Young's moduli average about 14% under the measured ones, so the speeds are probably a little low.", "longitudinal_and_transverse_speeds_km_per_s": [2.17, 1.16], "at_300_k_w_per_m_k": 0.23, "at_high_temperature_w_per_m_k": 0.23}, "thermodynamics": {"method": "Our harmonic sums over the same r²SCAN+rVV10 modes of our DFT code, at constant volume.", "known_error": "They weren't checked against measurements. They leave out anharmonicity, expansion, the glass transition and the configurational entropy.", "heat_capacity_j_per_g_k": {"100 K": 0.172, "150 K": 0.189, "200 K": 0.196, "250 K": 0.2, "300 K": 0.202, "400 K": 0.204, "500 K": 0.204, "600 K": 0.205}, "vibrational_entropy_at_300_k_j_per_k_and_mole_of_atoms": 49.9, "zero_point_energy_mev_per_atom": 17.5}, "vibrations": {"method": "Our sums over the same harmonic r²SCAN+rVV10 modes and Allen–Feldman diffusivities of our DFT code, with the cells pooled. A participation ratio is 1 where all atoms share a mode's energy equally.", "known_error": "They weren't checked against measurements. In four cells of various glasses, VASP's wavenumbers agreed within about 5 cm⁻¹ (root mean square). So small a cell describes the lowest band poorly, and overstates a localised mode's participation ratio.", "columns": ["per cent of the modes", "their mean diffusivity in mm²/s", "per cent of the conductivity at 300 K", "their mean participation ratio at Γ", "per cent of the infrared intensity at Γ, by the Born charges of cells 2, 3, 5 and 6"], "by_wavenumber_per_cm": {"0 to 20": [3.7, 0.482, 13.6, 0.45, 1.0], "20 to 40": [13.0, 0.275, 26.9, 0.51, 5.5], "40 to 60": [17.0, 0.192, 24.5, 0.5, 9.2], "60 to 80": [16.0, 0.135, 16.2, 0.45, 12.7], "80 to 100": [9.5, 0.084, 6.0, 0.3, 14.3], "100 to 120": [6.7, 0.062, 3.1, 0.17, 16.2], "120 to 140": [8.8, 0.065, 4.1, 0.24, 17.1], "140 to 160": [11.7, 0.048, 4.1, 0.24, 11.3], "160 to 180": [8.5, 0.026, 1.6, 0.15, 5.5], "180 to 200": [1.3, 0.005, 0.0, 0.04, 1.8], "200 to 220": [2.4, 0.003, 0.0, 0.03, 2.7], "220 to 240": [1.3, 0.002, 0.0, 0.02, 2.2], "240 to 260": [0.2, 0.001, 0.0, 0.02, 0.3], "260 to 280": [0.1, 0.0, 0.0, 0.02, 0.0]}}, "dielectric_response": {"method": "Perturbation theory in r²SCAN+rVV10 by our DFT code, on one shifted k-point, with the ions' part from the harmonic modes at Γ. One soft mode can dominate that part in a cell, so these are medians over cells 2, 3, 5 and 6.", "known_error": "These weren't checked against measurements, and defect levels in a quenched cell's gap can inflate them. In 99 chalcogenide cells the electronic constant was a median 6% above that of a method in VASP, and the static one 9%. In cells 2, 3, 5 and 6, the program warned that the k-points may be too few for this response.", "electronic_dielectric_constant": 18.4, "static_dielectric_constant": 42.5, "mean_born_charges_e": {"Ge": 2.23, "Sb": 3.32, "Te": -1.87}}, "notes_on_the_results": {"remarks": ["6 of the 6 melts showed Bragg peaks at first, and ended amorphous only when cooled again, faster."]}, "run_times": ["r²SCAN+rVV10 relaxation, perturbation theory and Allen–Feldman sums in our DFT code, 2 runs (97 to 103 atoms): 1,111 to 3,220 s each on 16 vCPUs (AMD EPYC).", "r²SCAN+rVV10 relaxation, perturbation theory with a field and Allen–Feldman sums in our DFT code, 4 runs (97 to 103 atoms): 2,953 to 4,332 s each on 16 vCPUs (AMD EPYC)."]}